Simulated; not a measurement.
{"formula": "LiY2IrO6", "space_group": "P2_1/c", "property": "Mössbauer parameters", "of": {"nucleus": "193Ir"}, "method": {"name": "r²SCAN", "program": "dft", "known_error": "These runs use the DFT code's usual PAW data, as the ground state did."}, "notes": ["The hyperfine field rests on the calculated magnetic order, leaves out its orbital and dipolar parts, which can be as large, and isn't given as a value. It has hardly been tested at this nucleus, and may be several times off.", "Spin–orbit coupling is left out, which can move the gradients at and beside Ir. In our tests it moved some heavy elements' by next to nothing, and Bi's in Bi₂Se₃ by over half.", "The gradients are those of the magnetic state, whose order, uneven filling of the orbitals or slight distortion can give a site a gradient or an asymmetry that the structure's symmetry forbids.", "The gradient at Ir depends on how its open d shell is filled, which spin–orbit coupling, left out here, can change. In our tests on four salts of Fe with nearly degenerate d orbitals, the splittings were mostly 1.6 to 3 times too large.", "The remaining notes are on the crystal's structure and ground state.", "The magnetic orders were compared without spin–orbit coupling, which is strong on Ir, and can change which is lowest.", "r²SCAN can choose the wrong magnetic order, or give one to a crystal that really has none."], "caution": "The crystal's structure or ground state is in some doubt; see the notes after the results.", "values": {"sites": {"Ir": {"isomer_shift_mm_per_s": 0.06, "quadrupole_splitting_mm_per_s": 3.84, "Vzz_1e21_V_per_m2": 24.6, "asymmetry": 0.27, "Vzz_axis": "towards a neighbouring O", "contact_hyperfine_field_T": null}}}, "structure": {"cell": {"a": 5.26, "b": 5.653, "c": 9.079, "beta": 123.18}, "sites": [["Li", "2a", 0, 0, 0], ["Y", "4e", 0.2228, 0.0801, 0.7438], ["Ir", "2d", 0.5, 0, 0.5], ["O", "4e", 0.1334, 0.1847, 0.4428], ["O", "4e", 0.2718, 0.7097, 0.439], ["O", "4e", 0.369, 0.0428, 0.2507]], "relaxed_in": "r²SCAN", "starting_structure": "a guess, made by putting other elements into another crystal's structure, and relaxing or resizing it with learned potentials"}, "ground_state": {"method": "r²SCAN", "program": "dft", "energy_above_hull_meV_per_atom": 6, "magnetic_order": "antiferromagnetic"}, "notes_on_the_results": {"notes": ["The parameters are for atoms at rest. Velocities are for the γ ray of 73 keV. The splitting has the sign of eQVzz, for the ground level's tabulated quadrupole moment Q of +751 mb (Stone, IAEA, INDC(NDS)-0833, 2021).", "At Ir the calculation gives a contact hyperfine field of size 61.5 T.", "By Löwdin's projections in the DFT code, Ir's d orbitals hold 6.79 electrons, and dxy + dx²−y² − (dxz + dyz)/2 − dz² is +0.48, with z along the axis of Vzz. These counts move charge from anions to cations, so they compare only between sites with like neighbours, and to about 0.03 electron. A positive imbalance makes Vzz more positive, but uneven p orbitals, which aren't counted, often outweigh it.", "The isomer shift is against Ir metal, from the density at the nucleus by a straight line that is fitted to the measured shifts of 7 sites. So few sites make the known error itself unsure, and five of them are complex ions, which we calculated in salts of our own choice.", "The remaining notes are on the crystal's structure and ground state.", "Without a U, the gap in r²SCAN of a compound with moments on an open d shell can be several times too narrow.", "By the formula's charges, its Ir has four 5d electrons, and in an octahedron spin–orbit coupling usually leaves such an ion with no moment (J = 0). So the real crystal may well have no moments on Ir, and no order of them. In our tests K₂OsBr₆ and Ba₂YIrO₆ kept their moments even with the coupling, though both are really non-magnetic (Warzanowski et al., doi:10.1103/PhysRevB.108.125120, 2023; and Hammerath et al., arXiv:1707.06027, 2017).", "We don't give the band gap with spin–orbit coupling, which is in doubt."]}, "run_times": {"this_property": ["r²SCAN single point with electric field gradients (40 atoms, 240 k-points, spin-polarised): 1.9 min on 16 vCPUs (Intel Xeon).", "r²SCAN single point (40 atoms, 240 k-points, spin-polarised): 4.0 min on 16 vCPUs (Intel Xeon).", "Together these used 94 vCPU-minutes."]}}